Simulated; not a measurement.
{"step": "C2* → 2 C*", "face": "NiAl(100)", "about": "Part of a network of reactions for the thermal atomic layer deposition of NiAl on itself. The slab was cut from the crystal at rev-vdW-DF2's lattice (a = 2.881 Å), and is 8.6 Å thick, with its lowest 57% of atoms held and Al outermost. In rev-vdW-DF2 its surface energy is 26% above that of the lowest face that was tried, (110), at chemical potentials midway between those of the film's equilibria with its two neighbouring solids. In rev-vdW-DF2's tests of this slab with Cl, CO and an adatom, a finer k-mesh than the energies' moved an energy of adsorption by up to 0.02 eV (1.4%), a wider cell (where the site was the same) by 0.007 eV (0.4%), and more held layers by 0.03 eV (1.9%), where the percentages are of those energies' mean size.", "method": "Plane-wave PAW DFT in our DFT code. rev-vdW-DF2 made the structures and vibrations, from starts that learned potentials proposed, and r²SCAN+rVV10, optB88-vdW and RPBE are single points on those structures. optB88-vdW is close kin to rev-vdW-DF2, so their agreement shows little, and RPBE has no dispersion, so it binds large fragments too weakly. A star marks what is adsorbed. Each fragment is alone in its cell on a clean face, where a film that grows is crowded and rough. Energies are electronic, with no zero-point energy unless they say so. The slab is Al48Ni36, with its lowest 48 atoms held, in a cell of 1.00 nm² by 22.5 Å, with a dipole correction. Its k-mesh is 2×2 shifted for structures and 3×3 shifted for energies, which are extrapolated from a Gaussian smearing of 0.2 eV. Each energy had a search for lower electronic states. rev-vdW-DF2's also tested for a magnet, and the other methods have spin only where it found one. Wavenumbers are with the slab held still, so by the reduced mass the stretch of a bond to one of its atoms is too low, by up to about half where that atom is much the lighter. Reactants and products are each at their lowest found, and apart, from runs that aren't among those timed here. Atoms count as bonded within 1.22 times the sum of their covalent radii plus 0.1 Å, and hollows of different stacking aren't told apart.", "search": "The learned potential PET-MAD began 18 scans and 40 guesses with the bonds half made, and refined the lowest, which it also tried at 24 other places. Another learned potential climbed from 32 copies of the lowest tops. DFT tried 1 of the lowest paths, and a lower one may exist. Moves between sites and conformers are taken to be faster than the step. One calculator jumped between all these structures, which is the likely cause of any warning on its trajectory's energy.", "known_errors": ["Against 15 barriers of small molecules on Ru, Rh, Ir and NiAl, derived from measurements (three are those of functionals that match molecular beams, one of them RPBE), the mean absolute error was 0.41 eV (46% of the mean size) in rev-vdW-DF2, 0.50 (55%) in r²SCAN+rVV10, 0.35 (39%) in optB88-vdW and 0.16 (18%) in RPBE. On average rev-vdW-DF2 put the 7 from the gas 0.56 eV (77%) too low, the 5 splittings on the surface 0.29 eV (31%) too low and the 3 recombinations 0.28 eV (22%) too high. In rev-vdW-DF2, 29 differences between them of over 0.2 eV (0.87 on average) were 58% off, and 86% had the right sign. So rev-vdW-DF2 missed our pass mark (0.2 eV and 25%, with differences under 50% off and 85% right in sign). RPBE met it. Trends between faces are barely tested. No measured case had a halogen, a precursor or a large ligand, or was on Mo or a silicide.", "No measured case had B, Si, P, a bare cluster or a C–C scission, and the error in an energy of formation grows with each atom.", "A random 162 steps were searched again on PET-MAD alone, about three times as hard and from another seed. In rev-vdW-DF2 its top was over 0.1 eV lower (about 14% of a typical barrier) in 24, and that much higher in 11. Only 10 of the lower ones were converged saddles that lead to the products, and those were at most 0.5 eV lower.", "As a test of the program alone, VASP made r²SCAN+rVV10 single points on the same structures for 1099 steps of smaller fragments without spin. Its barriers differed from our DFT code's by a mean 0.004 eV (0.6% of their mean size), and by at most 0.03."], "outcome": "The top is a saddle that was converged on DFT's forces, with a negative curvature along its mode. DFT relaxations from its two sides gave the structures before and after it. Those could stop at 0.05 eV/Å, so either may be a shelf and no true minimum.", "top_above_the_reactants_eV": {"rev-vdW-DF2": 2.06, "r²SCAN+rVV10": 2.07, "optB88-vdW": 2.14, "RPBE": 2.16, "range": "0.10 eV, 5% of their mean size (0.08 eV without RPBE)"}, "reaction_energy_eV": {"rev-vdW-DF2": -1.08, "r²SCAN+rVV10": -1.37, "optB88-vdW": -1.09, "RPBE": -1.07, "range": "0.30 eV, 26% of their mean size (0.29 eV without RPBE)", "signs": "agree"}, "rates": {"about": "By transition-state theory, at kT/h over the highest in free energy of the top and the two sides, with no tunnelling, diffusion or count of equivalent paths. Where two fragments meet, a constant is per site, and is to be multiplied by both coverages. The adsorbate's atoms vibrate harmonically on a rigid slab, with imaginary modes and those under 50 cm⁻¹ raised to that, which understates the entropy of what is loosely bound.", "°C": [200, 300, 400], "forward": {"rev-vdW-DF2_zero_point_change_to_the_top_eV": -0.08, "rev-vdW-DF2_prefactor_over_the_top_at_300_°C_per_s": "1.2e+13", "log10_rate_constant_per_s": {"rev-vdW-DF2": [-8.1, -4.4, -1.7], "r²SCAN+rVV10": [-8.2, -4.4, -1.8], "optB88-vdW": [-8.9, -5.0, -2.3], "RPBE": [-9.2, -5.3, -2.5], "range": [1.1, 0.9, 0.8], "range_without_RPBE": [0.8, 0.6, 0.6]}}, "backward": {"rev-vdW-DF2_zero_point_change_to_the_top_eV": -0.05, "rev-vdW-DF2_prefactor_over_the_top_at_300_°C_per_s": "1.3e+13", "log10_rate_constant_per_s": {"rev-vdW-DF2": [-19.8, -14.0, -9.9], "r²SCAN+rVV10": [-23.1, -16.7, -12.2], "optB88-vdW": [-20.8, -14.8, -10.6], "RPBE": [-20.8, -14.8, -10.6], "range": [3.3, 2.7, 2.3], "range_without_RPBE": [3.3, 2.7, 2.3]}}}, "in_rev-vdW-DF2": {"apart": {"C2*": "C to 2 Al and 1 Ni (×2)", "C*": "C to 4 Al and 1 Ni"}, "along_the_path": {"before": {"eV_against_the_top_on_the_structures_mesh": -2.07, "parting_C1–C2_Å": 1.38, "bonded": "C to 2 Al and 1 Ni (×2)"}, "top": {"eV_against_the_top_on_the_structures_mesh": 0.0, "parting_C1–C2_Å": 1.65, "bonded": "C to 4 Al and 1 Ni (×2)"}, "after": {"eV_against_the_top_on_the_structures_mesh": -2.69, "parting_C1–C2_Å": 3.06, "bonded": "C to 4 Al and 1 Ni (×2)"}}, "at_the_top": {"bonds_to_the_slab_Å": {"C1–Al(s)": [1.99, 1.99, 2.42, 2.48], "C1–Ni(s)": [2.09], "C2–Ni(s)": [2.05], "C2–Al(s)": [2.09, 2.09, 2.19, 2.2]}, "own_bonds_Å": {"C1–C2": 1.65}, "bader_charge_e": -3.48, "bader_charges_e": {"C1": -1.67, "C2": -1.81}, "work_function_eV": {"clean": 4.22, "with_it": 4.24}, "d_band_centre_of_the_bonded_atoms_when_clean_eV": -1.98, "largest_move_of_a_slab_atom_Å": 0.43, "wavenumbers_cm-1": "85 335 377 402 479 619", "structure_Å": "C1 0.00 0.00 0.42; C2 -0.92 -1.37 0.36; Ni(s) 0.31 0.51 -1.58; Al(s) -1.91 0.45 0.10; Al(s) 1.14 -1.60 0.12; Al(s) -0.07 2.44 -0.01; Al(s) 2.21 0.88 -0.01; Ni(s) -1.12 -1.65 -1.66; Al(s) -2.99 -2.00 -0.03; Al(s) -0.72 -3.51 -0.03"}}, "doubts": ["Some of these results are doubtful; see the notes after them."], "notes_on_the_results": {"doubts": ["On a rigid slab the saddle has no imaginary mode, so its lowest one is left out of the rates."]}, "run_times": ["a search for a fragment's poses with the learned potential PET-MAD (86 atoms): 87 s on 16 vCPUs (Intel Xeon).", "a search for a step's saddles with the learned potential PET-MAD (86 atoms): 387 s on 16 vCPUs (Intel Xeon).", "rev-vdW-DF2 search for a saddle and its ends in our DFT code, with the learned potential PET-MAD choosing the steps (86 atoms): 369 s on 16 vCPUs (AMD EPYC).", "rev-vdW-DF2 relaxation of a slab in our DFT code (84 atoms): 53 s on 16 vCPUs (Intel Xeon).", "rev-vdW-DF2 single point on a slab in our DFT code, with a search for lower electronic states, 3 runs (84 to 86 atoms): 33 to 270 s each on 16 vCPUs (AMD EPYC, Intel Xeon).", "r²SCAN+rVV10 single point on a slab in our DFT code, with a search for lower electronic states, 2 runs (84 to 86 atoms): 131 to 210 s each on 16 vCPUs (AMD EPYC, Intel Xeon).", "optB88-vdW single point on a slab in our DFT code, with a search for lower electronic states, 2 runs (84 to 86 atoms): 44 to 60 s each on 16 vCPUs (AMD EPYC, Intel Xeon).", "RPBE single point on a slab in our DFT code, with a search for lower electronic states, 2 runs (84 to 86 atoms): 25 to 30 s each on 16 vCPUs (AMD EPYC).", "searches for saddles and their ends with a learned potential, and not DFT (86 atoms): 19 s on one shared H100.", "rev-vdW-DF2 force constants of an adsorbate by finite differences in our DFT code (86 atoms): 121 s on 16 vCPUs (AMD EPYC)."]}